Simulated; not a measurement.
{"formula": "GeTe", "space_group": "R3m", "property": "point defect", "of": {"defect": "Dy on Ge's site"}, "method": {"name": "HSE06 supercell at one k-point, with the atoms relaxed from where r²SCAN+rVV10 left them after a search in PBEsol, and corrected for its size, with r²SCAN+rVV10's changes of energy in a larger supercell of 100 atoms, with the 4f electrons of Dy held in the core, as many as Dy³⁺ has", "program": "VASP 6.6.1, with our DFT code for the band gap and the permittivities, and pydefect 0.10.1 for the correction", "known_error": "This sort of defect wasn't checked systematically, but donors' levels deeper than 0.1 eV were 0.3 eV from measured ones on average, and anion vacancies' 0.5 eV; any level at which the 4f shell of Dy gains or loses an electron is missing, and so is any charge that needs one; those tests had no larger supercell and no relaxation in the hybrid."}, "notes": ["Charges from +1 to −1 were calculated, in a supercell of 50 atoms whose images lie 10.8 Å apart. There, at one mean-value k-point, away from Γ, VASP relaxed ten defect structures with PBEsol, and then, with r²SCAN+rVV10, the best at each charge that the defect held. A relaxation stops, often at its first step in the second functional, once it is predicted to gain under 4 meV more in the first or 8 meV in the second, and that gain is counted. One that runs out of steps may have up to 50 meV left. The size correction (after Kumagai and Oba) uses a static permittivity of 39 to 104 by axis.", "The 4f electrons of Dy are held in the core, so any band edge, level or trapping that they would bring is left out.", "A DX centre isn't ruled out, since the search has missed that deep state of charge −1 in other such donors. Only the nearest neighbours are listed, so longer bonds may be left out.", "A shallow level's depth isn't the hybrid's own, since the model takes its mass and permittivity from the study in r²SCAN.", "The remaining notes are on the crystal's structure and ground state.", "A real form can lie above another if it is made at high pressure or temperature. DFT can also misrank two forms, as r²SCAN puts rutile above anatase, and hcp Co above bcc.", "Without spin–orbit coupling, a narrow gap in r²SCAN+rVV10 of a compound of Sb, Te, Hg or Tl can be too wide as well as too narrow."], "caution": "Some of these results are doubtful; see the notes after them.", "values": {"host_band_gap_eV": 0.73, "stable_charges": [1, 0], "further_charges_may_be_stable": true, "transition_levels": [{"charges": "+1/0", "above_valence_band_eV": 0.73, "below_conduction_band_eV": 0.0, "kind": "shallow donor"}]}, "structure": {"cell": {"a": 4.172, "c": 10.81}, "sites": [["Ge", "3a", 0, 0, 0], ["Te", "3a", 0, 0, 0.4677]], "relaxed_in": "r²SCAN+rVV10", "starting_structure": "a calculated one from the Materials Project"}, "ground_state": {"method": "r²SCAN+rVV10", "program": "our DFT code", "energy_above_hull_meV_per_atom": 24, "magnetic_order": "none"}, "notes_on_the_results": {"notes": ["VASP then relaxed the perfect cell and three of the defect's structures in HSE06, on the same lattice but without dispersion forces. The perfect cell's atoms moved by up to 0.01 Å, which gained 0.02 eV, and the defect's structures were given the same moves beforehand. The valence-band top is the perfect cell's highest level, moved by r²SCAN's step from its k-point to the true top, and the gap of 0.7 eV is HSE06's by our DFT code. These values leave out spin–orbit coupling, which narrows the ground state's gap by 0.08 eV.", "With r²SCAN+rVV10, VASP also relaxed the states that are stable or nearly so in a larger supercell, of 100 atoms whose images lie 14.0 Å apart, and corrected them likewise. That changed their energies by −0.21 eV at +1. HSE06 wasn't run in that cell, and its energies at those charges are given the same changes.", "As the Fermi level rises through the gap, the defect's charge goes from +1 to 0. (+1/0) is shallow: no deeper state of its electron was found, and a hydrogen-like model with a calculated band mass of 0.19 free-electron masses binds it by under 0.01 eV. No negative state was found to be stable in the gap (though the crossing (+1/−1) lies only 0.38 eV inside the conduction band).", "Counting from the valence-band top, the study from r²SCAN+rVV10's energies, in the same gap, has (+1/0) shallow, under 0.01 eV from the conduction-band bottom by a hydrogen-like model.", "At a charge of +1, it has 6 Te at 3.03 to 3.07 Å, where Ge had 6 Te at 2.80 to 3.24 Å, and lies 0.4 Å off the site.", "In HSE06 some of the charge is in a band at a charge of 0, so that state is left out.", "The defect's own relaxation in HSE06 gained 0.01 eV at +1 and 0.05 eV at −1.", "These further numbers aren't settled. A state at a charge of 0 isn't counted, since some of the charge is in a band. If it is counted, then by HSE06's own states, at +1, 0 and −1, (+1/0) lies 0.47 eV inside the conduction band. The energy of so spread an electron depends on the cell. At its one k-point, the perfect crystal's lowest empty level lies 0.44 eV above the conduction-band bottom, and the electron gains up to 0.10 eV by exchange with itself.", "The remaining notes are on the crystal's structure and ground state.", "The crystal lies 24 meV per atom above another structure of this formula, one from Alexandria in space group R-3m, whose strongest bonds, judged by their lengths, form layers."]}, "run_times": {"this_property": ["Our DFT code, r²SCAN single point, 2 runs (2 atoms): 4 s (9×9×9 k-mesh) and 7 s (196 k-points) on 4 vCPUs (Intel Xeon).", "Our DFT code, r²SCAN single point with band energies, 4 runs (2 atoms): from 4 s (432 k-points, bands at 45 k-points) to 12 s (432 k-points, bands at 249 k-points) on 4 vCPUs, summing to 24 s.", "Our DFT code, HSE06 single point with band energies (2 atoms, 7×7×7 k-mesh, bands at 8 k-points): 24 s on 16 vCPUs (AMD EPYC).", "Our DFT code, r²SCAN DFPT Γ-point phonons, permittivity and Born charges with their ground state (2 atoms, 9×9×9 k-mesh, 18×18×18 k-mesh for the density and further k-points of its own for the field's response): 2.0 min on 4 vCPUs (AMD EPYC).", "pydefect, finite-size charge corrections, 13 runs: 2 to 3 s each on 4 vCPUs, summing to 28 s.", "Its runs, timed or not, include those on the perfect crystal, and the semilocal search for the defect's structures."]}}